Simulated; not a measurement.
{"formula": "Cu3AsSe4", "space_group": "I-42m", "property": "a calculation that gave no result", "of": {"calculation": "the Boltzmann equation for a metal", "settings": {"spin-orbit": false, "functional": "r2SCAN"}}, "method": {"name": "An attempt at harmonic phonons and their coupling to the electrons by linear response in r²SCAN, without spin–orbit coupling, and then at the Boltzmann equation", "program": "dft"}, "notes": ["The remaining notes are on the crystal's structure and ground state.", "r²SCAN puts Cu's and Ag's filled d levels too high, so such a compound's gap is typically 0.6 to 1.1 eV too narrow, and can close."], "caution": "The crystal's structure or ground state is in some doubt; see the notes after the results.", "structure": {"cell": {"a": 5.566, "c": 11.049}, "sites": [["Cu", "2a", 0, 0, 0], ["Cu", "4d", 0, 0.5, 0.25], ["As", "2b", 0, 0, 0.5], ["Se", "8i", 0.2462, 0.2462, 0.1289]], "relaxed_in": "r²SCAN", "starting_structure": "a calculated one from the Materials Project"}, "ground_state": {"method": "r²SCAN", "program": "dft", "energy_above_hull_meV_per_atom": 0, "magnetic_order": "none"}, "notes_on_the_results": {"notes": ["No value is given. The calculation couldn't be completed. There were 2 runs, in which the phonons' mesh, the k-points and the Fermi surface's mesh stood for supercells of the following widths. At 11, 33 and 88 Å, the run couldn't be completed. At 16, 31 and 94 Å, the same happened.", "The remaining notes are on the crystal's structure and ground state.", "Learned potentials relaxed some other structures of this formula and put them higher, and DFT didn't calculate them, so one may still be lower."]}, "run_times": {"this_calculation": ["r²SCAN single point, 2 runs (8 atoms): 13 s (75 k-points) and 46 s (600 k-points) on 4 vCPUs (AMD EPYC).", "r²SCAN relaxation (8 atoms, 245 k-points, 2 steps): 25 s on 4 vCPUs (AMD EPYC).", "r²SCAN DFPT electron–phonon coupling with its ground state, Boltzmann resistivity and Eliashberg equations, stopped by an error, 2 runs (8 atoms): 80 min (243 k-points, 9-point q-mesh) and 2.0 h (128 k-points, 16-point q-mesh) on 60 vCPUs (Intel Xeon).", "Together these used 202 vCPU-hours."]}}